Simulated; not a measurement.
{"formula": "Sr2LaF8", "space_group": "Immm", "property": "refractive index and optical absorption", "method": {"name": "r²SCAN by independent particles, moved to HSE06's gap, without excitons, local fields, phonons or spin–orbit coupling", "program": "dft", "known_error": "We have no test on magnets, and in our tests on 54 other crystals with direct gaps over 1.2 eV, it missed the refractive index measured below the gap by 3% on average."}, "notes": ["The onsets share the error of HSE06's gap. We have no test on such magnets, and in our tests on 44 magnetic insulators of 3d metals HSE06 missed the measured gap by 0.7 eV on average.", "Coordinates of k are in the reciprocal axes of the conventional cell.", "The remaining notes are on the crystal's structure and ground state.", "Where the moments lie on non-metals, the gap in r²SCAN can be far narrower than a hybrid functional's.", "r²SCAN can choose the wrong magnetic order, or give one to a crystal that really has none."], "caution": "Some of these results are doubtful; see the notes after them.", "structure": {"cell": {"a": 4.076, "b": 6.133, "c": 12.227}, "sites": [["Sr", "4i", 0, 0, 0.3119], ["La", "2a", 0, 0, 0], ["F", "4h", 0, 0.164, 0.5], ["F", "4j", 0.5, 0, 0.1148], ["F", "8l", 0, 0.2655, 0.1575]], "relaxed_in": "r²SCAN", "starting_structure": "a calculated one from the Alexandria database"}, "values": {"refractive_index_at_long_wavelengths": 1.76, "electronic_permittivity": 3.11, "refractive_index_at_589_nm": 2.04, "refractive_index_at_589_nm_by_polarisation": {"along a": 1.57, "along b": 2.64, "along c": 1.76}, "birefringence_at_long_wavelengths": 0.509, "birefringence_at_589_nm": 1.07, "abbe_number": null, "onset_of_direct_absorption_at_1_per_μm_eV": 2.53, "onset_above_band_gap_eV": 0.06, "onset_of_direct_absorption_at_10_per_μm_eV": 2.53, "direct_absorption_at_589_nm_per_μm": 0, "efficiency_of_an_ideal_solar_cell_0.5_μm_thick_by_direct_absorption_percent": 11.7}, "ground_state": {"method": "r²SCAN", "program": "dft", "energy_above_hull_meV_per_atom": 57, "magnetic_order": "ferromagnetic", "kind_of_order_is_decided_in_this_method": false}, "notes_on_the_results": {"notes": ["Every transition is moved up by 1.35 eV, which makes the least direct gap 2.53 eV, as in HSE06. The band gap in HSE06 is 2.47 eV, and without phonons nothing is absorbed between the two.", "The transition across r²SCAN's least direct gap, at a point near k = (0.37, 0.5, 0.42), is weak: its Kane energy 2|p|²/m is 0.52 eV, as a mean over polarisations (0.00 along a, 1.6 along b and 0.00 along c). That is summed over the 2 transitions within about 0.03 eV of the lowest. No transition at that point up to 3.0 eV higher has a mean Kane energy of 1 eV. But absorption is strong just above that gap, so the transition across the least direct gap doesn't describe the edge.", "Some polarisation reaches 1 per μm at 2.53 eV, and at 2.65 eV all of them do, a spread of 0.12 eV. By axis, it is first reached at 2.65 eV along a, 2.53 eV along b and 2.53 eV along c.", "Up to 10 eV, the mean ε₂, smoothed by 0.1 eV, has peaks of 5.7 at 2.6 eV, 0.37 at 5.5 eV and 0.61 at 9.1 eV.", "The mean index rises by 1.1695 from 656 to 486 nm, for an Abbe number of 0.9, which doesn't count, since the crystal absorbs at or near those wavelengths.", "Sunlight (AM1.5G) offers 6.6 mA/cm² above the band gap of 2.47 eV, of which a film 500 nm thick on a mirror, with no reflection at its front, absorbs 5.9 by direct transitions. With only the radiative loss of a perfect absorber with that gap, a film's efficiency would be 11.7%. That is as uncertain as the absorption near the edge.", "The shift exceeds the gap that it corrects, so the strength of the absorption near the edge is uncertain. Where that absorption is strong, the index is uncertain too, even at long wavelengths. In a magnet one shift for all transitions is crude, and those within an ion's own shell, which colour many such crystals, are missing. r²SCAN misplaces the f levels of La, so the transitions from or to them are unreliable.", "The remaining notes are on the crystal's structure and ground state.", "The magnetic order is undecided, since the lowest states are too close to rank with confidence."]}, "run_times": {"this_property": ["HSE06 single point with band energies (11 atoms, 48 k-points, bands at 6 k-points, spin-polarised): 29 s on 16 vCPUs (AMD EPYC).", "r²SCAN single point with independent-particle optics, 2 runs (11 atoms, 240 k-points, spin-polarised): 57 s (1 k-point for the optics, 37 empty bands) and 16 min (56 empty bands, k·p interpolation between the k-points) on 4 vCPUs (AMD EPYC).", "Together these used 74 vCPU-minutes."]}}